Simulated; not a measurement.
{"series": "AlCpI2* → AlI2* + (Cp)* (Cp is cyclopentadienyl, C5H5), on the clean faces of conductors", "what_changes": "the face", "about": "These values are gathered from the members' own records, and the series may have further members that aren't given here. A pair of members is compared in the methods that have both. The methods disagree on it if two put it in opposite orders, each by more than any stated margin, and it's otherwise too close to tell if one is within that margin. Signs are counted likewise. A percentage is null where the mean size is within the margin. Agreement between methods doesn't show that they're right.", "quantities": [{"quantity": "the reaction's energy, in eV"}, {"quantity": "the barrier, as the rise from the reactants to the highest of them, the top and the products, in eV", "methods_and_checks": ["Plane-wave PAW DFT. rev-vdW-DF2 made the structures and vibrations, from starts that learned potentials proposed, and r²SCAN+rVV10, optB88-vdW and RPBE are single points on those structures. optB88-vdW is close kin to rev-vdW-DF2, so their agreement shows little, and RPBE has no dispersion, so it binds large fragments too weakly. A star marks what is adsorbed. Each fragment is alone in its cell on a clean face, where a film that grows is crowded and rough. Energies are electronic, with no zero-point energy unless they say so. Against 15 barriers of small molecules on Ru, Rh, Ir and NiAl, derived from measurements (three are those of functionals that match molecular beams, one of them RPBE), the mean absolute error was 0.41 eV (46% of the mean size) in rev-vdW-DF2, 0.50 (55%) in r²SCAN+rVV10, 0.35 (39%) in optB88-vdW and 0.16 (18%) in RPBE. On average rev-vdW-DF2 put the 7 from the gas 0.56 eV (77%) too low, the 5 splittings on the surface 0.29 eV (31%) too low and the 3 recombinations 0.28 eV (22%) too high. In rev-vdW-DF2, 29 differences between them of over 0.2 eV (0.87 on average) were 58% off, and 86% had the right sign. So rev-vdW-DF2 missed our pass mark (0.2 eV and 25%, with differences under 50% off and 85% right in sign). RPBE met it. Trends between faces are barely tested. No measured case had a halogen, a precursor or a large ligand, or was on Mo or a silicide. In all 26 whole reactions that were checked against tabulated enthalpies (of metal halides, carbonyls and RuO₄), all four methods put the way from the gaseous precursor to the film too far uphill, by a mean 1.6 to 1.9 eV a molecule (47% to 57% of the mean size). Their spread doesn't show this error, and how it's shared among the steps is unknown."], "members": [{"member": "Al₃Sc(111)", "rev-vdW-DF2": 0.24, "r²SCAN+rVV10": 0.19, "optB88-vdW": 0.23, "RPBE": 0.15}, {"member": "Al₃Ta(110)", "rev-vdW-DF2": 0.48, "r²SCAN+rVV10": 0.5, "optB88-vdW": 0.46, "RPBE": 0.45}, {"member": "Al₃Ti(110)", "rev-vdW-DF2": 0.45, "r²SCAN+rVV10": 0.5, "optB88-vdW": 0.44, "RPBE": 0.45}, {"member": "CoAl(110)", "note": "On the lowest proposed path DFT couldn't converge this step's saddle, so the barrier is only an estimate, which may be too high or too low. AlCpI2* is 0.42 eV higher in rev-vdW-DF2 in the lowest pose found with no bond past the usual limit. AlCpI2* has a ring that lies on the slab, and holds its Al by only one carbon, so it's well on the way to splitting. AlI2* is 0.52 eV higher in rev-vdW-DF2 in the lowest pose found with no bond past the usual limit. The top has a moment, but r²SCAN+rVV10 would make the whole slab a magnet. So that method ran without spin, and its energy includes rev-vdW-DF2's change with spin, of -0.03 eV. ", "r²SCAN+rVV10": 0.89, "optB88-vdW": 0.71, "RPBE": 0.43}, {"member": "D0₂₃-ZrAl₃(110)", "r²SCAN+rVV10": 0.43, "optB88-vdW": 0.4, "RPBE": 0.42}, {"member": "IrAl(110)", "note": "Further bonds part past its top. AlCpI2* has a ring that lies on the slab, and holds its Al by only one carbon, so it's well on the way to splitting.", "rev-vdW-DF2": 0.71, "r²SCAN+rVV10": 0.87, "optB88-vdW": 0.67, "RPBE": 0.71}, {"member": "NiAl(100)", "note": "AlCpI2* has a ring that lies on the slab, and holds its Al by only one carbon, so it's well on the way to splitting. ", "rev-vdW-DF2": 0.07, "r²SCAN+rVV10": 0.0, "optB88-vdW": 0.13, "RPBE": 0.0}, {"member": "NiAl(110)", "rev-vdW-DF2": 0.27, "r²SCAN+rVV10": 0.06, "optB88-vdW": 0.42, "RPBE": 0.54}, {"member": "Ni₂Al₃(10-11)", "note": "AlCpI2* has a ring that lies on the slab, and holds its Al by only one carbon, so it's well on the way to splitting.", "rev-vdW-DF2": 0.55, "r²SCAN+rVV10": 0.45, "optB88-vdW": 0.62, "RPBE": 0.66}, {"member": "RhAl(110)", "note": "On the lowest proposed path DFT couldn't converge this step's saddle, so the barrier is only an estimate, which may be too high or too low. AlCpI2* has a ring that lies on the slab, and holds its Al by only one carbon, so it's well on the way to splitting. AlI2* has a pose 0.26 eV lower in rev-vdW-DF2 that counts as broken, though its Al–I distance is only 3.53 Å, so its energy depends on where a bond is taken to end. ", "rev-vdW-DF2": 0.33, "r²SCAN+rVV10": 0.34, "optB88-vdW": 0.33, "RPBE": 0.28}, {"member": "γ-TiAl(110)", "note": "In DFT a rough band between a minimum of the reactants and one of the products showed no saddle above both, so the top is the highest minimum on it.", "r²SCAN+rVV10": 0.86, "optB88-vdW": 0.61}, {"member": "η₂-CuAl(001)", "note": "AlCpI2* has a ring that lies on the slab, and holds its Al by only one carbon, so it's well on the way to splitting.", "r²SCAN+rVV10": 0.9, "optB88-vdW": 1.06, "RPBE": 1.03}, {"member": "θ-CuAl₂(001)", "rev-vdW-DF2": 0.47, "r²SCAN+rVV10": 0.53, "optB88-vdW": 0.44, "RPBE": 0.77}, {"member": "θ-CuAl₂(101)", "rev-vdW-DF2": 0.57, "r²SCAN+rVV10": 0.59, "optB88-vdW": 0.56, "RPBE": 0.45}]}]}